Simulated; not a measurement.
{"material": "amorphous SiO₂/largely crystalline HfO₂ with an oxide layer of 75% Li and 25% Eu", "family": "dipole layers between amorphous silica and largely crystalline hafnia", "design": {"dopant": "Li", "codopant": "Eu", "share": 25}, "added_cations_1e14_per_cm2": {"Eu": 1.81, "Li": 5.44}, "method": "Learned potentials made this structure. NEP89 quenched the two films, and PET-MAD relaxed them, and then, with every mass set to 25 u, melted the middle of the stack at 5000 K, held it at 3200 K for 4.5 ps, cooled it to 1400 K in 9 ps and then to 100 K, and relaxed it. r²SCAN in VASP at 420 eV (PAW, Γ point, dipole correction) then relaxed it for up to 12 steps, towards 0.12 eV/Å. Atoms tagged 0 stayed where the potentials put them, and those tagged 2 moved as one body. A threshold shift is the vacuum step of a blank, which is the same stack with a layer of HfO₂, less this stack's. The learned potential is poor for open 4f shells, so it melted Y in place of Eu, and only the DFT relaxation tells the two apart. There Eu is trivalent, with its 4f electrons held in the core, so their levels are left out of the gap. Our DFT code has no PAW file of Eu, Gd or Yb with 4f in the core, so VASP calculated these cells. The undoped ones are our DFT code's.", "check_against_measurements": "This method missed its check: for six elements, differences between mean shifts were 0.32 V off, where 0.25 was allowed and predicting no change gives 0.44. That supports a large change's direction, and not its size. The other quantities are unchecked. No measured shift was compared for Eu. No measured shift was compared for Li.", "limits": "There is no silicon channel, gate metal or fixed charge, and the layer was put at the interface by hand. The potentials have no explicit long-range electrostatics. PET-MAD's energies favour large dipoles more than r²SCAN's do, so it probably exaggerates differences between layers. The slab's free faces can set its gap. The melt's height is fixed by an assumed volume for each oxide, which the added thickness mostly repeats.", "note": "This is one small glass. Its step scatters from glass to glass by 0.6 to 1.2 V, depending on the layer, so only the mean of many is a prediction. A state's shares are of its weight inside VASP's PAW spheres, and another division would give other shares.", "zero_of_the_shifts": "The blank only adds HfO₂ to HfO₂, which should shift nothing, yet its vacuum step lies 0.26 ± 0.05 V from that of the stack with no layer, for an unknown cause. So the zero of these shifts is unsure by about that much, and those from the blank were mostly more negative than the measured ones.", "threshold_shift_of_all_cells_V": {"mean": -0.708, "standard_error": 0.075, "cells": 128, "mean_from_the_stack_with_no_layer": -0.443}, "r2SCAN": {"vacuum_step_hafnia_less_silica_eV": 0.465, "slab_gap_eV": 3.675, "highest_filled_state_shares": {"O": 0.95, "Si": 0.0, "Hf": 0.05, "Li": 0.0, "Eu": 0.0}, "lowest_empty_state_shares": {"O": 0.53, "Si": 0.27, "Hf": 0.05, "Li": 0.03, "Eu": 0.12}, "threshold_shift_V": -2.294, "largest_force_left_eV_per_angstrom": 0.098, "dopants": {"Eu": {"effective_coordination_number": 3.81, "oxygen_bond_angstrom": 2.215, "share_of_its_oxygens_on_Si": 0.57, "share_of_its_oxygens_on_Hf": 0.43}, "Li": {"effective_coordination_number": 3.13, "oxygen_bond_angstrom": 1.988, "share_of_its_oxygens_on_Si": 0.63, "share_of_its_oxygens_on_Hf": 0.47}}, "Si_O_Si_bridges": 44, "oxygens_on_one_Si": 8, "O_O_bonds": 0}, "structure_from_the_learned_potentials": {"cell_angstrom": [10.5, 10.5, 28.0], "elements": "O O Si O O Si O O O O Si Si O Si O O Si Si Si O Si O O O Si Si O O O O Si Si O O O O Si O O O O O Si O Si Si O Si O O O O Si O O O O O O O O Si O Si Si Si O O Si O O O O O Hf O O O O O O Hf Hf Hf Hf O Hf Hf O O O O O O O Hf O Hf O O O O O O Hf O Hf Hf O O Hf O Hf O O O O O Hf Hf Hf O O Hf O O O Hf O O O Hf Hf O O Hf O O O O Hf Hf O O Li Li O O Li O O Li Li Li Eu Eu O O", "tags": "10011100110111100111001010010100011010000001010000110001011001111111010121122121211112211111222221211221122211222122111111112222111221221211222211111111111111", "positions_angstrom": [[9.108, 4.713, 11.818], [4.109, 6.675, 7.529], [1.584, 4.051, 8.052], [6.11, 0.624, 13.117], [7.212, 6.479, 11.168], [1.458, 2.785, 10.638], [2.352, 7.379, 5.776], [8.678, 5.124, 7.67], [3.013, 9.831, 9.889], [8.396, 3.508, 9.647], [1.629, 8.667, 6.497], [8.685, 6.317, 11.883], [9.311, 9.536, 12.402], [1.732, 8.879, 9.696], [8.364, 1.516, 14.247], [1.655, 8.47, 8.123], [7.398, 9.168, 8.585], [3.57, 7.831, 11.821], [7.203, 1.917, 13.271], [4.492, 5.08, 14.035], [3.836, 0.393, 6.354], [2.869, 3.189, 7.584], [2.923, 7.487, 13.245], [0.127, 3.354, 7.888], [3.043, 2.252, 13.271], [7.943, 5.652, 6.306], [7.91, 9.407, 5.485], [0.262, 9.464, 10.113], [6.96, 10.434, 7.665], [2.211, 7.802, 10.849], [5.672, 6.67, 7.949], [6.789, 10.482, 6.044], [5.194, 10.15, 5.804], [4.934, 1.132, 10.329], [4.56, 9.187, 12.185], [5.534, 3.272, 6.711], [9.401, 8.995, 10.906], [0.074, 8.82, 6.009], [6.182, 8.06, 8.645], [6.534, 6.389, 6.618], [7.602, 4.289, 5.433], [2.514, 9.981, 6.102], [3.943, 3.288, 6.355], [6.591, 3.375, 13.79], [9.007, 8.393, 6.211], [4.722, 10.211, 13.499], [3.984, 0.674, 7.96], [2.973, 6.073, 6.523], [8.116, 2.613, 7.336], [3.692, 1.853, 5.6], [10.366, 2.499, 10.902], [1.655, 4.142, 9.724], [9.042, 3.619, 8.184], [3.614, 4.779, 5.701], [7.008, 1.477, 5.4], [4.615, 6.83, 11.011], [8.846, 6.849, 5.658], [1.972, 2.724, 12.167], [8.961, 6.803, 13.372], [8.65, 8.45, 7.81], [5.913, 5.393, 8.917], [3.615, 0.784, 9.522], [7.772, 2.294, 11.758], [8.963, 3.258, 11.128], [5.266, 4.082, 13.077], [5.845, 5.84, 10.601], [9.575, 7.343, 10.932], [5.672, 4.483, 11.5], [7.038, 2.917, 6.17], [7.972, 9.478, 10.089], [1.665, 5.462, 7.274], [2.277, 1.686, 9.81], [0.527, 5.865, 22.594], [1.541, 9.31, 18.777], [2.579, 4.037, 18.532], [8.167, 7.606, 20.585], [5.447, 0.611, 20.78], [4.442, 2.761, 12.683], [8.211, 2.355, 22.539], [4.061, 9.177, 18.589], [0.522, 2.365, 22.599], [5.352, 9.573, 17.067], [2.596, 7.532, 18.452], [0.026, 5.862, 17.242], [5.319, 5.764, 17.291], [0.52, 9.368, 22.6], [6.919, 4.106, 22.166], [7.84, 7.652, 18.44], [9.318, 9.377, 18.928], [6.468, 0.757, 16.775], [6.128, 7.629, 16.893], [4.103, 5.914, 18.901], [8.167, 4.104, 20.581], [8.211, 9.351, 22.545], [5.446, 4.111, 20.776], [1.669, 7.616, 22.171], [0.196, 0.613, 20.783], [2.521, 0.612, 18.457], [2.917, 7.622, 20.584], [1.416, 4.291, 16.839], [6.785, 2.366, 18.716], [8.167, 0.603, 20.587], [5.446, 7.614, 20.778], [9.265, 2.322, 18.842], [5.322, 2.377, 17.372], [0.194, 7.616, 20.784], [4.331, 2.362, 21.066], [6.918, 7.606, 22.169], [3.931, 0.769, 16.925], [3.979, 4.019, 16.942], [1.667, 0.616, 22.174], [8.216, 5.85, 22.54], [9.582, 2.36, 21.068], [6.492, 4.07, 16.811], [5.77, 2.359, 22.594], [2.962, 9.367, 22.544], [1.056, 5.835, 14.849], [1.576, 2.364, 18.736], [8.027, 4.082, 18.432], [0.102, 9.32, 17.197], [2.696, 4.887, 15.367], [2.627, 2.884, 14.675], [9.155, 7.539, 16.954], [8.025, 0.636, 18.376], [2.918, 4.114, 20.58], [2.968, 5.866, 22.535], [2.965, 2.369, 22.542], [9.584, 5.86, 21.067], [6.784, 9.448, 18.547], [4.098, 2.393, 18.967], [1.498, 5.824, 18.796], [9.58, 9.363, 21.071], [6.916, 0.606, 22.171], [6.841, 5.85, 18.656], [5.774, 5.86, 22.59], [4.334, 5.863, 21.062], [9.349, 5.821, 18.942], [0.196, 4.111, 20.782], [9.171, 4.363, 16.798], [1.216, 0.514, 16.895], [1.672, 4.113, 22.169], [4.33, 9.363, 21.069], [5.769, 9.359, 22.597], [2.917, 0.62, 20.587], [2.472, 1.08, 15.628], [5.965, 10.295, 11.101], [0.103, 9.104, 15.012], [1.221, 7.584, 16.982], [0.173, 2.37, 17.481], [3.613, 6.564, 16.349], [3.358, 0.65, 13.568], [4.073, 7.575, 14.768], [5.935, 2.648, 10.507], [7.93, 3.884, 15.45], [0.593, 7.516, 13.681], [8.721, 9.908, 14.558], [4.949, 9.397, 14.874], [8.988, 0.054, 16.681]]}, "structure_after_r2SCAN": {"cell_angstrom": [10.5, 10.5, 28.0], "elements": "O O Si O O Si O O O O Si Si O Si O O Si Si Si O Si O O O Si Si O O O O Si Si O O O O Si O O O O O Si O Si Si O Si O O O O Si O O O O O O O O Si O Si Si Si O O Si O O O O O Hf O O O O O O Hf Hf Hf Hf O Hf Hf O O O O O O O Hf O Hf O O O O O O Hf O Hf Hf O O Hf O Hf O O O O O Hf Hf Hf O O Hf O O O Hf O O O Hf Hf O O Hf O O O O Hf Hf O O Li Li O O Li O O Li Li Li Eu Eu O O", "tags": "10011100110111100111001010010100011010000001010000110001011001111111010121122121211112211111222221211221122211222122111111112222111221221211222211111111111111", "positions_angstrom": [[9.083, 4.68, 11.809], [4.109, 6.675, 7.529], [1.584, 4.051, 8.052], [6.237, 0.396, 12.953], [7.173, 6.461, 11.196], [1.514, 2.733, 10.621], [2.352, 7.379, 5.776], [8.678, 5.124, 7.67], [2.994, 9.796, 9.903], [8.407, 3.503, 9.642], [1.629, 8.667, 6.497], [8.66, 6.294, 11.871], [9.246, 9.529, 12.35], [1.725, 8.837, 9.706], [8.453, 1.32, 14.197], [1.655, 8.47, 8.123], [7.398, 9.168, 8.585], [3.626, 7.667, 11.734], [7.321, 1.673, 13.17], [4.636, 4.884, 13.864], [3.836, 0.393, 6.354], [2.869, 3.189, 7.584], [3.074, 7.292, 13.18], [0.127, 3.354, 7.888], [3.198, 2.007, 13.127], [7.943, 5.652, 6.306], [7.91, 9.407, 5.485], [0.255, 9.41, 10.109], [6.96, 10.434, 7.665], [2.222, 7.724, 10.818], [5.672, 6.67, 7.949], [6.789, 10.482, 6.044], [5.194, 10.15, 5.804], [5.01, 0.988, 10.279], [4.674, 8.978, 12.006], [5.534, 3.272, 6.711], [9.386, 8.951, 10.892], [0.074, 8.82, 6.009], [6.182, 8.06, 8.645], [6.534, 6.389, 6.618], [7.602, 4.289, 5.433], [2.514, 9.981, 6.102], [3.943, 3.288, 6.355], [6.65, 3.1, 13.684], [9.007, 8.393, 6.211], [4.886, 9.946, 13.348], [3.984, 0.674, 7.96], [2.973, 6.073, 6.523], [8.116, 2.613, 7.336], [3.692, 1.853, 5.6], [10.418, 2.511, 10.858], [1.696, 4.114, 9.723], [9.042, 3.619, 8.184], [3.614, 4.779, 5.701], [7.008, 1.477, 5.4], [4.566, 6.604, 10.912], [8.846, 6.849, 5.658], [2.03, 2.526, 12.14], [8.96, 6.808, 13.342], [8.65, 8.45, 7.81], [5.913, 5.393, 8.917], [3.647, 0.718, 9.525], [7.882, 2.146, 11.68], [8.998, 3.219, 11.111], [5.395, 3.855, 12.932], [5.88, 5.726, 10.578], [9.526, 7.294, 10.864], [5.845, 4.314, 11.392], [7.038, 2.917, 6.17], [7.964, 9.474, 10.074], [1.665, 5.462, 7.274], [2.335, 1.665, 9.758], [0.88, 5.455, 22.325], [1.887, 8.908, 18.521], [2.905, 3.628, 18.302], [8.52, 7.196, 20.316], [5.8, 0.201, 20.511], [4.53, 2.587, 12.445], [8.564, 1.945, 22.27], [4.394, 8.805, 18.377], [0.874, 1.955, 22.33], [5.664, 9.17, 16.861], [2.91, 7.116, 18.188], [0.32, 5.476, 17.014], [5.647, 5.371, 17.063], [0.873, 8.958, 22.331], [7.272, 3.696, 21.898], [8.169, 7.262, 18.208], [9.643, 8.947, 18.687], [6.802, 0.328, 16.5], [6.408, 7.245, 16.612], [4.443, 5.504, 18.663], [8.52, 3.694, 20.312], [8.564, 8.941, 22.276], [5.799, 3.701, 20.508], [2.022, 7.206, 21.902], [0.55, 0.203, 20.514], [2.876, 0.202, 18.217], [3.27, 7.212, 20.315], [1.704, 3.916, 16.656], [7.107, 1.959, 18.442], [8.52, 0.193, 20.318], [5.799, 7.204, 20.51], [9.587, 1.941, 18.615], [5.646, 1.982, 17.111], [0.547, 7.206, 20.515], [4.684, 1.952, 20.797], [7.27, 7.196, 21.901], [4.272, 0.383, 16.68], [4.295, 3.653, 16.695], [2.02, 0.206, 21.905], [8.569, 5.44, 22.271], [9.935, 1.95, 20.799], [6.808, 3.666, 16.586], [6.123, 1.949, 22.325], [3.316, 8.957, 22.275], [1.248, 5.436, 14.683], [1.929, 1.951, 18.49], [8.351, 3.687, 18.188], [0.428, 8.964, 17.0], [2.935, 4.575, 15.228], [2.899, 2.592, 14.567], [9.434, 7.171, 16.695], [8.329, 0.268, 18.185], [3.271, 3.704, 20.312], [3.321, 5.456, 22.266], [3.318, 1.959, 22.274], [9.937, 5.45, 20.799], [7.119, 9.046, 18.285], [4.444, 2.003, 18.701], [1.827, 5.449, 18.547], [9.933, 8.953, 20.802], [7.269, 0.196, 21.902], [7.167, 5.466, 18.385], [6.127, 5.45, 22.322], [4.688, 5.453, 20.793], [9.662, 5.433, 18.69], [0.549, 3.701, 20.514], [9.481, 3.978, 16.564], [1.57, 0.118, 16.668], [2.025, 3.703, 21.9], [4.683, 8.953, 20.8], [6.122, 8.949, 22.328], [3.27, 0.21, 20.318], [2.796, 0.729, 15.429], [6.085, 10.143, 11.008], [0.268, 8.863, 14.857], [1.493, 7.208, 16.721], [0.495, 1.867, 17.246], [3.866, 6.221, 16.215], [3.535, 0.403, 13.405], [4.386, 7.184, 14.596], [6.05, 2.488, 10.465], [8.259, 3.3, 15.275], [0.764, 7.223, 13.62], [8.752, 9.596, 14.56], [5.188, 9.072, 14.66], [9.385, -0.174, 16.56]]}, "run_times": ["melt and quench of 2 cells with the learned potential PET-MAD, 64 runs (158 atoms): 2,385 to 8,023 s each on 4 vCPUs (AMD EPYC, Intel Xeon).", "r²SCAN relaxation in VASP, 128 runs (158 atoms): 841 to 3,343 s each on 16 vCPUs (AMD EPYC, Intel Xeon).", "HSE06 single point in VASP, 4 runs (158 atoms): 1,158 to 1,667 s each on 16 vCPUs (AMD EPYC, Intel Xeon)."]}